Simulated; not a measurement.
{"formula": "Zr3Ga2", "space_group": "P4/mbm", "property": "surface energy and work function", "of": {"face": "(1 1 0)", "terminations": ["Zr, with 2 Zr at 0.76 Å beneath it as cut", "Ga, with Zr2Ga2 at 1.26 Å beneath it as cut"]}, "method": {"name": "r²SCAN on a slab", "program": "dft", "known_error": "In our r²SCAN tests on four faces of Fe and Ni, work functions were 0.25 to 1.0 eV too low, and Fe's mean surface energy matched measurement; other magnets' are untested."}, "notes": ["Those differ slightly, which adds to the error of any difference between the runs, and can by itself fail a check.", "The slab was started in the crystal's magnetic order, and no other was tried at the face.", "The surface stress is rough: in our test on one face of a metal, it went from 0.8 to 1.9 N/m with the mesh and the thickness.", "The moments are sizes, for each element's outermost atoms, however deep those lie. Each is within a sphere whose radius is about 0.4 of its atom's shortest bond, so a change in that bond at the face changes the value by that alone.", "The cut breaks 25.9 Zr–Ga (2.80 to 2.91 Å) and 13.0 Zr–Zr (3.28 to 3.66 Å) bonds per nm², for the two new faces together.", "The slab's two sides differ, so its energy and stress are their means, and any pair of numbers is in the order of the terminations.", "The slab is bare and stoichiometric. A learned potential (PET-OMat) chose its cut and starting positions, from which r²SCAN relaxed it, with its middle held. A reconstruction may have been missed, and no other thickness was tried.", "The remaining notes are on the crystal's structure and ground state.", "r²SCAN can give a metal moments that are too large, or that the real one lacks, and can choose the wrong order."], "structure": {"cell": {"a": 7.325, "c": 3.726}, "sites": [["Zr", "2a", 0, 0, 0], ["Zr", "4h", 0.1768, 0.6768, 0.5], ["Ga", "4g", 0.3779, 0.8779, 0]], "relaxed_in": "r²SCAN", "starting_structure": "a measured one from the Crystallography Open Database", "slab": {"atoms": 40, "thickness_A": 10.4, "surface_cell": {"a": 7.45, "b": 10.36, "gamma": 90.0}}}, "values": {"mean_surface_energy_J_per_m2": 2.05, "work_function_eV": [3.87, 4.56], "mean_tensile_surface_stress_averaged_over_directions_N_per_m": 1.4, "outer_atoms_move_out_from_slab_middle_A": [{"Zr": -0.18}, {"Ga": -0.06}], "moment_within_spheres_of_topmost_atoms_μB": [{"Zr": 0.0}, {"Zr": 0.0}], "their_moment_within_spheres_in_the_crystal_μB": [{"Zr": 0.0}, {"Zr": 0.0}]}, "ground_state": {"method": "r²SCAN", "program": "dft", "energy_above_hull_meV_per_atom": 0, "magnetic_order": "antiferromagnetic"}, "notes_on_the_results": {"notes": ["Another cut of this face gives 2.04 J/m², as the mean of its two sides.", "Another cut of this face gives 2.08 J/m²."]}, "run_times": {"this_property": ["The learned potential PET-OMat, first guess at the structure, which DFT may not use (20 atoms): 8 s on 4 vCPUs (AMD EPYC).", "The learned potential PET-OMat, screening and relaxations of candidate slabs, 5 runs: from 61 s (at most 96 atoms, 1 face) to 2.0 min (at most 96 atoms, 8 faces) on 16 vCPUs, summing to 7.1 min.", "r²SCAN relaxation in a fixed cell, 4 runs (spin-polarised, cell with vacuum): from 3.3 min (40 atoms, 25 k-points, 6 steps) to 8.8 min (80 atoms, 15 k-points, 5 steps) on 16 vCPUs, summing to 21 min.", "r²SCAN single point, 9 runs (spin-polarised): from 1.9 min (20 atoms, 576 k-points) to 8.8 min (80 atoms, 32 k-points, cell with vacuum) on 16 vCPUs (AMD EPYC), summing to 43 min.", "r²SCAN relaxation in a fixed cell (40 atoms, 20 k-points, spin-polarised, cell with vacuum, 5 steps): 26 min on 16 vCPUs (AMD EPYC).", "r²SCAN relaxation in a fixed cell (80 atoms, 10 k-points, spin-polarised, cell with vacuum, 4 steps): 50 min on 32 vCPUs (AMD EPYC).", "r²SCAN single point (40 atoms, 48 k-points, spin-polarised, cell with vacuum): 22 min on 16 vCPUs (AMD EPYC).", "r²SCAN single point (80 atoms, 24 k-points, spin-polarised, cell with vacuum): 47 min on 32 vCPUs (AMD EPYC).", "Together these used 83 vCPU-hours.", "These runs were for 6 cuts of its faces together."]}}